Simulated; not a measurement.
{"formula": "Ag2Au4Zn", "space_group": "Cmmm", "property": "Bader charges", "method": {"name": "r²SCAN, with Bader's analysis of the density", "program": "our DFT code", "known_error": "In our tests on over 100 crystals, our DFT code's and VASP's mean charges of an element differed by 0.01 e in the median, and by about 0.3 e at most, in perchlorates, where our DFT code's match a calculation with all the electrons."}, "notes": ["Sites are numbered by element in the order of the structure's list, and are given only where an element's atoms differ by 0.05 e or more.", "A Bader charge is not an oxidation state: in a salt it's usually smaller, and in an alloy it also counts how the atoms share the space.", "Our own script averages the atoms' charges, and gives any maximum of the density on a bond between two like atoms of a non-metal or metalloid to those atoms.", "Electrons between the atoms, as in an electride, count as an atom's unless the density has a maximum there.", "The values leave out spin–orbit coupling."], "structure": {"cell": {"a": 2.898, "b": 28.995, "c": 2.868}, "sites": [["Ag", "4i", 0, 0.2087, 0], ["Au", "4i", 0, 0.0621, 0], ["Au", "4j", 0, 0.3625, 0.5], ["Zn", "2c", 0.5, 0, 0.5]], "relaxed_in": "r²SCAN", "starting_structure": "a calculated one from the Alexandria database"}, "values": {"mean_charges_e": {"Ag": 0.12, "Au": -0.22, "Zn": 0.64}, "charges_of_unlike_sites_e": {"Au1": -0.3, "Au2": -0.14}, "mean_basin_volumes_Å3": {"Ag": 17.7, "Au": 18.5, "Zn": 11.0}}, "ground_state": {"method": "r²SCAN", "program": "our DFT code", "energy_above_hull_meV_per_atom": 60, "magnetic_order": "none"}, "repeats": [{"of": "Bader's analysis", "report": ["The program critic2 divided VASP's r²SCAN density of our DFT code's structure among the atoms by Bader's method.", "Bader charges, in e, as each element's mean: Ag +0.12, Au −0.22 and Zn +0.65.", "Where an element's atoms differ, their charges by site are: Au1 −0.30 and Au2 −0.14."]}], "run_times": {"this_property": ["Our DFT code, r²SCAN single point with Bader charges (7 atoms, 720 k-points): 28 s on 4 vCPUs (AMD EPYC)."]}}